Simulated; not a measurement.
{"formula": "BaSr2Au4", "space_group": "I-42d", "property": "orbital make-up of the electronic states", "method": {"name": "r²SCAN, with Löwdin's projections of the states", "program": "our DFT code", "known_error": "In our tests on 61 crystals, our DFT code and VASP agreed within 0.05 eV on a centre and 1 point on a share nine times in ten, but another choice of orbitals often changes a share by 10 to 60% of itself, and typically moves a centre by 0.1 eV, or by 0.3 for an early metal's d and 0.7 for a metal's p."}, "notes": ["Our DFT code projects the states on free atoms' orbitals, made orthogonal by Löwdin's method, and our own script averages over energy, so counts and shares are approximate.", "A shell's centre is the mean energy of the middle 80% of its filled states, over all its element's atoms, and its marks are the means around their 10% and 90% points. Its count includes its share of the bonds, so a formally empty shell has one too.", "Energies are from the Fermi level, and states are counted down to −12 eV, or −17 for Ba 5p. A shell may have gaps between its marks, so its centre is a mean and needn't be a level. Weight in a distant band can pull a mark far out, and the centre too.", "Densities of states are of both spins, and are converged to about 5%, except beside narrow peaks and in dips. Those at the Fermi level are averaged over about 0.1 eV, so beside a steep edge they take in its tail.", "The empty d shells of Ba and Sr are projected on for the shares, and not for the counts.", "The d shells of Ba and Sr are wide enough to take in part of the neighbours' states, so their weight at the Fermi level can be too high.", "These states are calculated without spin–orbit coupling, which would split Au 5d and Ba 5p."], "caution": "Some of these results are doubtful; see the notes after them.", "values": {"filled_shells": {"Ba 5p": {"electrons_per_atom": 6.0, "centre_eV": -14.12, "lower_mark_eV": -14.2, "upper_mark_eV": -14.1}, "Au 5d": {"electrons_per_atom": 9.9, "centre_eV": -4.52, "lower_mark_eV": -5.1, "upper_mark_eV": -3.9}}, "states_at_the_fermi_level_per_eV_per_atom": 0.4, "mean_states_per_eV_per_atom_in_ranges_from_the_fermi_level": {"−1.5 to 0 eV": 0.19, "−0.3 to 0 eV": 0.46, "0 to 0.3 eV": 0.49, "0 to 1.5 eV": 0.68}, "shares_at_the_fermi_level_percent": {"Sr 4d": 31, "Ba 5d": 21, "Au 5d": 3, "the rest": 46}, "states_at_the_fermi_level_per_eV_per_atom_of_its_element": {"Ba 5d": 0.58, "Sr 4d": 0.43, "Au 5d": 0.024}}, "structure": {"cell": {"a": 9.295, "c": 9.611}, "sites": [["Ba", "4a", 0, 0, 0], ["Sr", "8d", 0.3565, 0.25, 0.125], ["Au", "16e", 0.0893, 0.1462, 0.3099]], "relaxed_in": "r²SCAN", "starting_structure": "a calculated one from the Alexandria database"}, "ground_state": {"method": "r²SCAN", "program": "our DFT code", "energy_above_hull_meV_per_atom": 70, "magnetic_order": "none"}, "notes_on_the_results": {"notes": ["Within 1.5 eV of the Fermi level the density of states, per eV and atom and averaged over about 0.1 eV, is highest (0.83) at +1.15 eV. Unaveraged, it is under 0.002, as in a gap or a very light band, from about −1.62 to −1.12 eV.", "The rest of the states lies in shells that aren't named, such as most elements' outer s, or in no orbital, as between the atoms. At the Fermi level it is so large that the named shells are a poor description. Most metals' empty p shells aren't projected on, so their neighbours' counts and shares take in part of that weight.", "The remaining notes are on the crystal's structure and ground state.", "The crystal lies 70 meV per atom above another structure of this formula, one built by analogy with a form of BaSr₂Ag₄, in space group Immm."]}, "run_times": {"this_property": ["Our DFT code, r²SCAN single point with density of states, 2 runs (14 atoms, 6×6×6 k-mesh, 10×10×10 k-mesh for the density of states): 1.7 to 2.7 min each on 16 vCPUs (Intel Xeon).", "Of these, the runs added for the analysis of the shells (methods run: r²SCAN) used 27 vCPU-minutes.", "Of these, the runs added for the analysis of the Fermi level (methods run: r²SCAN) used 43 vCPU-minutes.", "A calculation may also rest on runs that weren't added for it."]}}